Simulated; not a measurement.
{"material": "P4/nmm ZrSiS(001) on P6₃/mmc TaS₂(0001)", "family": "joints between two conductors", "design": {"substrate": "TaS2", "film": "ZrSiS", "fit": 1}, "method": "One abrupt interface between two stoichiometric slabs in vacuum, at 0 K, with the film strained to the substrate. Indices are on the axes of each space group's standard setting. Each crystal was relaxed beforehand in r²SCAN+rVV10 in VASP. The learned potential PET-MAD ranked its faces and endings, and with D3 chose the arrangement, and but for magnetic metals and some other magnets set the film's thinning and inner displacements and each slab's far face, which DFT holds as they are. r²SCAN+rVV10 in our DFT code (PAW, 480 eV, dipole correction) relaxed up to 6 Å on each side of the interface, and the same atoms of each slab alone, for up to three pairs of endings. The values are those of the pair with the highest work of separation less the cost of its two cuts, which is the potential's less what the bare slabs gain in DFT.", "check_against_measurements": {"summary": "The works were compared with published values for 30 pairs. The 6 pairs of solid elements, whose values rest on estimated surface energies, were 0.27 J/m² off (root mean square), but the 24 of a metal on a carbide, nitride or boride, mostly measured as liquid drops and then raised by 28% (the median by which the solid metals' calculated surface energies exceed their liquids' measured surface tensions), were 1.3 J/m² too high on average, and their differences hardly beat predicting none (1.15 against 1.26 J/m²). The work functions of 41 faces, nearly all of elements, were 0.31 eV off, and 0.11 eV too low on average. Works between other compounds, and the distance, are unchecked. About a fifth of the library was added after this comparison: most of its magnets, ordered alloys and semimetals, every crystal of over 24 atoms, and those with Pr, Nd or a noble gas.", "properties": {"work of separation": {"bar": "missed, with an error in a change of 1.18 J/m², against a bar of 0.45 and 1.44 for predicting no change", "least_change_taken_as_resolved": "1.45 J/m²"}, "contact potential": {"bar": "missed, with an error in a change of 0.41 eV, against a bar of 0.30 and 0.82 for predicting no change", "least_change_taken_as_resolved": "0.45 eV"}}}, "warnings": ["Nothing tests how far the two crystals would react in time, or whether this interface could be grown. Other faces, endings or oxygen contents can give very different values."], "caution": "Some of these results are doubtful; see the notes after them.", "substrate": {"formula": "TaS2", "space_group": "P6_3/mmc", "lattice_lengths_A": [3.322, 3.322, 12.152], "face": "(0001)", "cells_in_the_ending": 1, "outer_planes_before_relaxing": "S, Ta at 1.6 Å", "on_the_relaxed_bare_face": "each element's outermost atom lies at a depth of 0.0 Å for S and 1.6 Å for Ta", "bare_work_function_eV": 6.13}, "film": {"formula": "ZrSiS", "space_group": "P4/nmm", "lattice_lengths_A": [3.544, 3.544, 8.116], "face": "(001)", "cells_in_the_ending": 1, "outer_planes_before_relaxing": "S, Zr at 0.9 Å", "on_the_relaxed_bare_face": "each element's outermost atom lies at a depth of 0.0 Å for S, 1.0 Å for Zr and 3.2 Å for Si", "note": "The lattice lengths are the unstrained crystal's, and the bare levels the strained film's.", "bare_work_function_eV": 4.84}, "fit": "12 cells of ZrSiS(001) on 15 of TaS₂(0001), with [110] along [11-20], in 143.4 Å² and 234 atoms; the film is strained by −0.6% and −4.3% in the plane and +2.6% along its normal", "values": {"work_of_separation_J_per_m2": 0.37, "shortest_distance_across_A": 3.25, "contact_potential_eV": -1.29}, "standard_errors": {}, "definitions": {"work_of_separation_J_per_m2": "The energy to part the interface into two relaxed slabs, with the film still strained.", "shortest_distance_across_A": "The shortest distance between an atom of the substrate and one of the film.", "contact_potential_eV": "The film's work function less the substrate's, on the bare faces that join."}, "search": ["the learned potential PET-MAD, with D3's dispersion, relaxed 32 placings, and has a work of separation of 0.41 J/m² for this one", "TaS₂ ends, before relaxing and in one cell of its face, in S, Ta at 1.6 Å", "ZrSiS ends, before relaxing and in one cell of its face, in S, Zr at 0.9 Å"], "other_endings": [], "bonding": "shortest distance across 3.25 Å (S–S, the film's atom first); contacts within 1.17 times their covalent radii and 0.7 Å of both atoms' shortest: none", "structure": {"cell_A": [[-9.966, 0.0, 0.0], [4.983, -14.384, 0.0], [0.0, 0.0, 40.32]], "symbols": "S Ta S S Ta S S Ta S S Ta S S Ta S S Ta S S Ta S S Ta S S Ta S S Ta S S Ta S S Ta S S Ta S S Ta S S Ta S S Ta S S Ta S S Ta S S Ta S S Ta S S Ta S S Ta S S Ta S S Ta S S Ta S S Ta S S Ta S S Ta S S Ta S S Ta S S Zr Si Si Zr S S Zr Si Si Zr S S Zr Si Si Zr S S Zr Si Si Zr S S Zr Si Si Zr S S Zr Si Si Zr S S Zr Si Si Zr S S Zr Si Si Zr S S Zr Si Si Zr S S Zr Si Si Zr S S Zr Si Si Zr S S Zr Si Si Zr S S Zr Si Si Zr S S Zr Si Si Zr S S Zr Si Si Zr S S Zr Si Si Zr S S Zr Si Si Zr S S Zr Si Si Zr S S Zr Si Si Zr S S Zr Si Si Zr S S Zr Si Si Zr S S Zr Si Si Zr S S Zr Si Si Zr S S Zr Si Si Zr S", "substrate_atoms": 90, "positions_from_the_learned_potential_A": [[-3.33, -9.58, 6.71], [-3.32, -11.5, 8.27], [-3.32, -9.58, 9.82], [-1.68, -10.54, 12.75], [-3.33, -11.49, 14.34], [-1.63, -10.54, 15.84], [-4.99, -6.71, 6.71], [-4.99, -8.62, 8.27], [-4.98, -6.7, 9.82], [-3.34, -7.66, 12.79], [-4.98, -8.62, 14.36], [-3.3, -7.67, 15.9], [-6.65, -3.83, 6.71], [-6.65, -5.75, 8.27], [-6.65, -3.82, 9.82], [-4.99, -4.79, 12.78], [-6.65, -5.75, 14.34], [-4.99, -4.81, 15.89], [-8.31, -0.95, 6.71], [-8.31, -2.87, 8.27], [-8.31, -0.95, 9.82], [-6.65, -1.92, 12.77], [-8.31, -2.86, 14.33], [-6.64, -1.92, 15.87], [-0.01, -9.58, 6.71], [-0.0, -11.5, 8.27], [-0.0, -9.58, 9.82], [1.67, -10.54, 12.76], [-0.0, -11.51, 14.28], [1.62, -10.53, 15.85], [-1.67, -6.71, 6.71], [-1.66, -8.62, 8.27], [-1.66, -6.7, 9.82], [-0.0, -7.66, 12.75], [-1.67, -8.62, 14.3], [-0.0, -7.65, 15.83], [-3.33, -3.83, 6.71], [-3.32, -5.75, 8.27], [-3.32, -3.82, 9.82], [-1.67, -4.78, 12.77], [-3.32, -5.75, 14.34], [-1.65, -4.77, 15.87], [-4.99, -0.95, 6.71], [-4.99, -2.87, 8.27], [-4.98, -0.95, 9.82], [-3.32, -1.91, 12.77], [-4.99, -2.88, 14.32], [-3.33, -1.92, 15.87], [-1.67, -12.46, 6.71], [-1.66, -14.38, 8.27], [-1.66, -12.46, 9.82], [-0.0, -13.43, 12.75], [-6.66, -0.0, 14.31], [-0.0, -13.43, 15.83], [3.32, -9.58, 6.71], [3.32, -11.5, 8.27], [-6.65, -9.58, 9.82], [-4.99, -10.53, 12.81], [3.32, -11.49, 14.35], [-4.98, -10.54, 15.93], [1.66, -6.71, 6.71], [1.66, -8.62, 8.27], [1.66, -6.7, 9.82], [-6.63, -7.66, 12.79], [1.66, -8.62, 14.3], [-6.67, -7.67, 15.9], [-0.01, -3.83, 6.71], [-0.0, -5.75, 8.27], [-0.0, -3.82, 9.82], [-8.3, -4.78, 12.77], [-0.0, -5.73, 14.3], [1.65, -4.78, 15.87], [-1.67, -0.95, 6.71], [-1.66, -2.87, 8.27], [-1.66, -0.95, 9.82], [-0.0, -1.89, 12.79], [-1.66, -2.86, 14.33], [-0.0, -1.89, 15.9], [1.66, -12.46, 6.71], [1.66, -14.38, 8.27], [1.66, -12.46, 9.82], [3.33, -13.41, 12.79], [1.66, -14.38, 14.31], [3.29, -13.41, 15.9], [-4.99, -12.46, 6.71], [4.98, -14.38, 8.27], [-4.98, -12.46, 9.82], [-3.33, -13.41, 12.79], [-4.99, -14.36, 14.36], [-3.3, -13.41, 15.9], [-4.95, -5.74, 33.61], [-4.95, -3.34, 32.6], [-3.7, -4.54, 30.42], [-6.19, -4.54, 30.42], [-4.95, -5.74, 28.24], [-4.95, -3.34, 27.3], [-4.95, -5.73, 25.25], [-4.95, -3.34, 24.32], [-3.71, -4.54, 22.14], [-6.2, -4.54, 22.14], [-4.95, -5.73, 19.95], [-4.95, -3.32, 18.97], [-2.46, -12.93, 33.61], [-2.46, -10.53, 32.6], [-1.21, -11.73, 30.42], [-3.7, -11.73, 30.42], [-2.46, -12.93, 28.24], [-2.46, -10.53, 27.3], [-2.46, -12.93, 25.25], [-2.46, -10.53, 24.32], [-1.22, -11.73, 22.14], [-3.71, -11.73, 22.13], [-2.46, -12.93, 19.95], [-2.47, -10.53, 18.99], [-4.95, -10.53, 33.61], [-4.95, -8.13, 32.6], [-3.7, -9.33, 30.42], [-6.19, -9.33, 30.42], [-4.95, -10.53, 28.24], [-4.95, -8.13, 27.3], [-4.95, -10.53, 25.25], [-4.95, -8.13, 24.32], [-3.71, -9.33, 22.13], [-6.2, -9.33, 22.13], [-4.95, -10.53, 19.94], [-4.95, -8.12, 18.97], [2.53, -8.13, 33.61], [-7.44, -5.74, 32.6], [-6.19, -6.94, 30.42], [1.28, -6.93, 30.42], [2.52, -8.14, 28.24], [-7.44, -5.74, 27.3], [2.52, -8.13, 25.25], [-7.44, -5.74, 24.32], [-6.2, -6.93, 22.14], [1.28, -6.93, 22.14], [2.53, -8.13, 19.95], [-7.44, -5.74, 18.98], [0.03, -5.74, 33.61], [0.04, -3.34, 32.6], [1.28, -4.54, 30.42], [-1.21, -4.54, 30.42], [0.03, -5.74, 28.24], [0.03, -3.34, 27.3], [0.03, -5.73, 25.25], [0.03, -3.34, 24.32], [1.28, -4.54, 22.14], [-1.22, -4.54, 22.14], [0.03, -5.74, 19.96], [0.03, -3.35, 18.97], [-7.44, -3.34, 33.61], [-7.44, -0.94, 32.6], [-6.19, -2.14, 30.42], [-8.69, -2.14, 30.42], [-7.44, -3.34, 28.24], [-7.44, -0.94, 27.3], [-7.44, -3.34, 25.25], [-7.44, -0.94, 24.32], [-6.2, -2.14, 22.14], [-8.69, -2.14, 22.14], [-7.44, -3.34, 19.95], [-7.45, -0.94, 18.97], [0.03, -0.94, 33.61], [-4.95, -12.93, 32.6], [-3.7, -14.13, 30.42], [3.77, -14.13, 30.42], [0.03, -0.94, 28.24], [-4.95, -12.93, 27.3], [0.03, -0.94, 25.25], [-4.95, -12.93, 24.32], [-3.71, -14.13, 22.14], [3.77, -14.13, 22.14], [0.03, -0.95, 19.95], [-4.95, -12.93, 18.97], [2.53, -12.93, 33.61], [2.53, -10.53, 32.6], [3.77, -11.73, 30.42], [1.28, -11.73, 30.42], [2.52, -12.93, 28.24], [2.52, -10.53, 27.3], [2.52, -12.93, 25.25], [2.52, -10.53, 24.32], [3.77, -11.73, 22.13], [1.28, -11.73, 22.14], [2.53, -12.93, 19.95], [2.53, -10.53, 18.98], [0.03, -10.53, 33.61], [0.04, -8.13, 32.6], [1.28, -9.33, 30.42], [-1.21, -9.33, 30.42], [0.03, -10.53, 28.24], [0.03, -8.13, 27.3], [0.03, -10.53, 25.25], [0.03, -8.13, 24.32], [1.28, -9.33, 22.14], [-1.22, -9.33, 22.14], [0.03, -10.53, 19.96], [0.03, -8.14, 19.0], [-2.46, -8.13, 33.61], [-2.46, -5.74, 32.6], [-1.21, -6.94, 30.42], [-3.7, -6.93, 30.42], [-2.46, -8.14, 28.24], [-2.46, -5.74, 27.3], [-2.46, -8.13, 25.25], [-2.46, -5.74, 24.32], [-1.22, -6.93, 22.14], [-3.71, -6.93, 22.14], [-2.46, -8.13, 19.95], [-2.46, -5.74, 18.98], [-2.46, -3.34, 33.61], [-2.46, -0.94, 32.6], [-1.21, -2.14, 30.42], [-3.7, -2.14, 30.42], [-2.46, -3.34, 28.24], [-2.46, -0.94, 27.3], [-2.46, -3.34, 25.25], [-2.46, -0.94, 24.32], [-1.21, -2.14, 22.14], [-3.71, -2.14, 22.14], [-2.46, -3.34, 19.95], [-2.46, -0.94, 18.97], [-4.95, -0.94, 33.61], [0.04, -12.93, 32.6], [1.28, -14.13, 30.42], [-1.21, -14.13, 30.42], [-4.95, -0.94, 28.24], [0.03, -12.93, 27.3], [-4.95, -0.94, 25.25], [0.03, -12.93, 24.32], [1.28, -14.13, 22.14], [-1.22, -14.12, 22.14], [-4.95, -0.93, 19.96], [0.03, -12.92, 18.99]], "relaxed_positions_A": [[-3.33, -9.58, 6.71], [-3.32, -11.5, 8.27], [-3.32, -9.58, 9.82], [-1.68, -10.55, 12.75], [-3.34, -11.5, 14.33], [-1.63, -10.54, 15.83], [-4.99, -6.71, 6.71], [-4.99, -8.62, 8.27], [-4.98, -6.7, 9.82], [-3.34, -7.67, 12.77], [-4.99, -8.63, 14.35], [-3.3, -7.67, 15.89], [-6.65, -3.83, 6.71], [-6.65, -5.75, 8.27], [-6.65, -3.82, 9.82], [-4.99, -4.81, 12.77], [-6.65, -5.76, 14.32], [-4.99, -4.81, 15.88], [-8.31, -0.95, 6.71], [-8.31, -2.87, 8.27], [-8.31, -0.95, 9.82], [-6.65, -1.92, 12.75], [-8.32, -2.86, 14.31], [-6.64, -1.92, 15.85], [-0.01, -9.58, 6.71], [-0.0, -11.5, 8.27], [-0.0, -9.58, 9.82], [1.67, -10.55, 12.75], [0.0, -11.51, 14.26], [1.62, -10.54, 15.84], [-1.67, -6.71, 6.71], [-1.66, -8.62, 8.27], [-1.66, -6.7, 9.82], [-0.0, -7.66, 12.74], [-1.67, -8.63, 14.29], [-0.01, -7.65, 15.82], [-3.33, -3.83, 6.71], [-3.32, -5.75, 8.27], [-3.32, -3.82, 9.82], [-1.68, -4.78, 12.76], [-3.32, -5.76, 14.32], [-1.66, -4.77, 15.85], [-4.99, -0.95, 6.71], [-4.99, -2.87, 8.27], [-4.98, -0.95, 9.82], [-3.33, -1.92, 12.76], [-4.99, -2.9, 14.3], [-3.34, -1.92, 15.85], [-1.67, -12.46, 6.71], [-1.66, -14.38, 8.27], [-1.66, -12.46, 9.82], [-0.0, -13.44, 12.74], [-6.67, -0.01, 14.29], [-0.01, -13.43, 15.81], [3.32, -9.58, 6.71], [3.32, -11.5, 8.27], [-6.65, -9.58, 9.82], [-4.99, -10.53, 12.79], [3.34, -11.5, 14.34], [-4.99, -10.54, 15.93], [1.66, -6.71, 6.71], [1.66, -8.62, 8.27], [1.66, -6.7, 9.82], [-6.63, -7.66, 12.78], [1.67, -8.63, 14.29], [-6.67, -7.67, 15.89], [-0.01, -3.83, 6.71], [-0.0, -5.75, 8.27], [-0.0, -3.82, 9.82], [-8.3, -4.78, 12.76], [0.0, -5.73, 14.28], [1.65, -4.78, 15.86], [-1.67, -0.95, 6.71], [-1.66, -2.87, 8.27], [-1.66, -0.95, 9.82], [-0.0, -1.88, 12.77], [-1.65, -2.86, 14.31], [-0.0, -1.89, 15.88], [1.66, -12.46, 6.71], [1.66, -14.38, 8.27], [1.66, -12.46, 9.82], [3.33, -13.4, 12.78], [1.68, -14.39, 14.29], [3.29, -13.41, 15.89], [-4.99, -12.46, 6.71], [4.98, -14.38, 8.27], [-4.98, -12.46, 9.82], [-3.34, -13.4, 12.77], [-4.98, -14.36, 14.34], [-3.3, -13.41, 15.89], [-4.95, -5.74, 33.7], [-4.95, -3.34, 32.69], [-3.7, -4.54, 30.51], [-6.2, -4.54, 30.51], [-4.95, -5.74, 28.33], [-4.95, -3.34, 27.39], [-4.95, -5.73, 25.34], [-4.95, -3.34, 24.4], [-3.71, -4.54, 22.2], [-6.2, -4.54, 22.19], [-4.95, -5.73, 19.99], [-4.95, -3.32, 19.0], [-2.46, -12.93, 33.7], [-2.46, -10.53, 32.69], [-1.21, -11.73, 30.51], [-3.7, -11.73, 30.51], [-2.46, -12.93, 28.33], [-2.46, -10.53, 27.39], [-2.46, -12.93, 25.34], [-2.46, -10.53, 24.4], [-1.22, -11.73, 22.2], [-3.71, -11.73, 22.2], [-2.47, -12.93, 20.0], [-2.47, -10.53, 19.02], [-4.95, -10.53, 33.7], [-4.95, -8.13, 32.69], [-3.7, -9.33, 30.51], [-6.2, -9.33, 30.51], [-4.95, -10.53, 28.33], [-4.95, -8.13, 27.39], [-4.95, -10.53, 25.34], [-4.95, -8.13, 24.4], [-3.71, -9.33, 22.2], [-6.2, -9.33, 22.2], [-4.95, -10.53, 19.99], [-4.95, -8.13, 19.0], [2.52, -8.13, 33.7], [-7.44, -5.74, 32.69], [-6.2, -6.94, 30.51], [1.28, -6.93, 30.51], [2.52, -8.13, 28.33], [-7.44, -5.74, 27.39], [2.52, -8.13, 25.34], [-7.44, -5.74, 24.4], [-6.2, -6.93, 22.2], [1.28, -6.93, 22.2], [2.53, -8.13, 20.0], [-7.44, -5.74, 19.0], [0.03, -5.74, 33.7], [0.03, -3.34, 32.69], [1.28, -4.54, 30.51], [-1.21, -4.54, 30.51], [0.03, -5.74, 28.33], [0.03, -3.34, 27.39], [0.03, -5.73, 25.34], [0.03, -3.34, 24.4], [1.28, -4.54, 22.2], [-1.22, -4.54, 22.19], [0.03, -5.74, 20.01], [0.03, -3.35, 19.0], [-7.44, -3.34, 33.7], [-7.44, -0.94, 32.69], [-6.2, -2.14, 30.51], [-8.69, -2.14, 30.51], [-7.44, -3.34, 28.33], [-7.44, -0.94, 27.39], [-7.45, -3.34, 25.34], [-7.44, -0.94, 24.4], [-6.2, -2.14, 22.2], [-8.69, -2.14, 22.19], [-7.44, -3.34, 20.0], [-7.45, -0.94, 19.0], [0.03, -0.94, 33.7], [-4.95, -12.93, 32.69], [-3.7, -14.13, 30.51], [3.77, -14.13, 30.51], [0.03, -0.94, 28.33], [-4.95, -12.93, 27.39], [0.03, -0.94, 25.34], [-4.95, -12.93, 24.4], [-3.71, -14.13, 22.2], [3.77, -14.13, 22.19], [0.03, -0.94, 20.0], [-4.95, -12.93, 19.0], [2.52, -12.93, 33.7], [2.53, -10.53, 32.69], [3.77, -11.73, 30.51], [1.28, -11.73, 30.51], [2.52, -12.93, 28.33], [2.52, -10.53, 27.39], [2.52, -12.93, 25.34], [2.52, -10.53, 24.4], [3.77, -11.73, 22.2], [1.28, -11.73, 22.2], [2.52, -12.93, 20.0], [2.53, -10.53, 19.02], [0.03, -10.53, 33.7], [0.03, -8.13, 32.69], [1.28, -9.33, 30.51], [-1.21, -9.33, 30.51], [0.03, -10.53, 28.33], [0.03, -8.13, 27.39], [0.03, -10.53, 25.34], [0.03, -8.13, 24.4], [1.28, -9.33, 22.2], [-1.22, -9.33, 22.2], [0.03, -10.53, 20.01], [0.03, -8.14, 19.03], [-2.46, -8.13, 33.7], [-2.46, -5.74, 32.69], [-1.21, -6.94, 30.51], [-3.7, -6.93, 30.51], [-2.46, -8.13, 28.33], [-2.46, -5.74, 27.39], [-2.46, -8.13, 25.34], [-2.46, -5.74, 24.4], [-1.22, -6.93, 22.2], [-3.71, -6.93, 22.19], [-2.47, -8.13, 20.0], [-2.47, -5.74, 19.0], [-2.46, -3.34, 33.7], [-2.46, -0.94, 32.69], [-1.21, -2.14, 30.51], [-3.7, -2.14, 30.51], [-2.46, -3.34, 28.33], [-2.46, -0.94, 27.39], [-2.46, -3.34, 25.34], [-2.46, -0.94, 24.4], [-1.22, -2.14, 22.2], [-3.71, -2.14, 22.19], [-2.46, -3.34, 20.0], [-2.46, -0.94, 19.0], [-4.95, -0.94, 33.7], [0.03, -12.93, 32.69], [1.28, -14.13, 30.51], [-1.21, -14.13, 30.51], [-4.95, -0.94, 28.33], [0.03, -12.93, 27.39], [-4.95, -0.94, 25.34], [0.03, -12.93, 24.4], [1.28, -14.13, 22.2], [-1.22, -14.13, 22.2], [-4.95, -0.94, 20.0], [0.03, -12.92, 19.03]], "largest_force_eV_per_A": 0.045}, "notes_on_the_results": {"warnings": ["ZrSiS has few states at its Fermi level, which its faces, strain or doping can therefore move, and it's calculated without spin–orbit coupling."]}, "run_times": ["structure search with the learned potential PET-MAD and D3 (234 atoms): 337 s on 16 vCPUs (AMD EPYC).", "r²SCAN+rVV10 relaxation of a slab in our DFT code, 3 runs (90 to 234 atoms): 60 to 519 s each on 16 vCPUs (AMD EPYC, Intel Xeon).", "r²SCAN+rVV10 single point of a slab in our DFT code (234 atoms): 340 s on 60 vCPUs (AMD EPYC).", "r²SCAN+rVV10 single point of a slab in our DFT code, 2 runs (90 to 144 atoms): 101 to 110 s each on 16 vCPUs (AMD EPYC)."]}